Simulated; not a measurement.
{"formula": "C16H24CaN6O10S4", "space_group": "P-1", "property": "effective masses", "method": {"name": "r²SCAN+rVV10 without spin–orbit coupling or phonons, as the bare bands' conductivity masses, averaged over each edge's carriers at 300 K", "program": "The DFT code and BoltzTraP2 26.3.1"}, "notes": ["A carrier's mass is the harmonic mean over directions.", "The distance to the next band is the least at one k-point, among the states within 0.1 eV of the edge.", "A density-of-states mass gives the effective density of states at 300 K, and can lie under the conductivity mass where a band isn't parabolic.", "Values are capped at 50 mₑ. A heavier mass is only rough, and the interpolation's noise can make it far too light.", "Coordinates of k are in the reciprocal axes of the conventional cell.", "The remaining notes are on the crystal's structure and ground state.", "In a crystal of molecules, the gap in r²SCAN+rVV10 was typically 35 to 45% narrower than by G₀W₀ in our tests."], "structure": {"cell": {"a": 6.662, "b": 9.652, "c": 10.758, "alpha": 64.03, "beta": 86.61, "gamma": 83.13}, "sites": [["Ca", "1a", 0, 0, 0], ["C", "2i", 0.0468, 0.3665, 0.4234], ["C", "2i", 0.0913, 0.2451, 0.5529], ["C", "2i", 0.0907, 0.3439, 0.3056], ["C", "2i", 0.1774, 0.1023, 0.5638], ["C", "2i", 0.1789, 0.2014, 0.3162], ["C", "2i", 0.2227, 0.0765, 0.4463], ["C", "2i", 0.3112, 0.9246, 0.4612], ["C", "2i", 0.432, 0.547, 0.7098], ["O", "2i", 0.0992, 0.7363, 0.0985], ["O", "2i", 0.1348, 0.0565, 0.1665], ["O", "2i", 0.1638, 0.3343, 0.0474], ["O", "2i", 0.3024, 0.0638, 0.8854], ["O", "2i", 0.4589, 0.1545, 0.1568], ["N", "2i", 0.3365, 0.8116, 0.5822], ["N", "2i", 0.3847, 0.5652, 0.8236], ["N", "2i", 0.4174, 0.6738, 0.5874], ["H", "2i", -0.0242, 0.4781, 0.4128], ["H", "2i", 0.04, 0.6796, 0.0565], ["H", "2i", 0.0579, 0.2603, 0.6464], ["H", "2i", 0.0555, 0.4359, 0.2042], ["H", "2i", 0.2108, 0.0078, 0.6646], ["H", "2i", 0.2226, 0.6792, 0.1488], ["H", "2i", 0.3571, 0.1636, 0.8482], ["H", "2i", 0.3446, 0.6739, 0.8146], ["H", "2i", 0.3539, 0.9088, 0.3684], ["H", "2i", 0.4064, 0.9898, 0.8732], ["H", "2i", 0.3574, 0.4718, 0.9128], ["H", "2i", 0.4532, 0.6582, 0.4998], ["S", "2i", 0.239, 0.1857, 0.1597], ["S", "2i", 0.4844, 0.6276, 0.2884]], "relaxed_in": "r²SCAN+rVV10", "starting_structure": "a measured one from the Crystallography Open Database"}, "values": {"electron_mass_mₑ": 17, "electron_masses_by_direction_mₑ": {"at 8° from the normal to the bc plane": 10, "at 8° from b": 13, "normal to the ab plane": "over 50"}, "electron_density_of_states_mass_mₑ": 12, "effective_density_of_conduction_states_at_300_K_per_cm3": 1.1e+21, "conduction_bottom_at": "near k = (0.08, 0.31, 0.42)", "distance_to_the_next_conduction_band_eV": 0.03, "hole_mass_mₑ": 34, "hole_masses_by_direction_mₑ": {"at 5° from the normal to the bc plane": 15, "at 5° from b": "over 50", "normal to the ab plane": "over 50"}, "hole_density_of_states_mass_mₑ": 16, "effective_density_of_valence_states_at_300_K_per_cm3": 1.6e+21, "valence_top_at": "near k = (0.01, −0.21, 0.03)", "distance_to_the_next_valence_band_eV": 0.01}, "ground_state": {"method": "r²SCAN+rVV10", "program": "dft", "energy_above_hull_meV_per_atom": 191, "magnetic_order": "none"}, "notes_on_the_results": {"notes": ["Electrons, whose edge lies at a point near k = (0.08, 0.31, 0.42): 10.0 mₑ at 8° from the normal to the bc plane, 13.4 at 8° from b and 340 normal to the ab plane, with a harmonic mean of 16.9. Their density-of-states mass, with all bands and valleys, is 12.5 mₑ. At the edge's own wavevector, the next band lies 0.20 eV higher. Among the states within 0.1 eV of the edge, that vertical distance falls to about 0.03 eV.", "The valence band comes within 0.02 eV of its top at a point near k = (0.08, 0.31, 0.42) too.", "Holes, whose edge lies at a point near k = (0.01, −0.21, 0.03): 14.7 mₑ at 5° from the normal to the bc plane, 52 at 5° from b and 810 normal to the ab plane, with a harmonic mean of 34.0. Their band comes within 0.02 eV of that edge at a point near k = (0.08, 0.31, 0.42), where the gap counts as direct. Their density-of-states mass, with all bands and valleys, is 16.1 mₑ. At the edge's own wavevector, the next band lies 0.15 eV lower. Among the states within 0.1 eV of the edge, that vertical distance falls to about 0.01 eV.", "The remaining notes are on the crystal's structure and ground state.", "Its volume ends 5% smaller than in the measured structure from which it began. The calculation leaves out thermal and zero-point expansion."], "on_the_method": {"known_error": "We have no test on crystals of molecules or on bands as narrow as its electrons' and holes', whose masses depend strongly on the functional, and whose real carriers often hop as small polarons."}}, "run_times": {"this_property": ["r²SCAN+rVV10 single point with band energies, 6 runs (61 atoms, 24 k-points): from 19 s (bands at 14 k-points) to 74 s (bands at 320 k-points) on 16 vCPUs, summing to 4.7 min.", "BoltzTraP2, band interpolation and Boltzmann transport (61 atoms, 5 bands, 306 irreducible k-points): 5 s on 4 vCPUs (AMD EPYC).", "Together these used 75 vCPU-minutes."]}}